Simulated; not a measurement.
{"formula": "NbSb", "space_group": "Cmcm", "property": "optical response and colour of a metal", "method": {"name": "r²SCAN", "program": "dft", "known_error": "In our tests on 21 metals, its reflectance near 633 nm missed the measured one by 4 percentage points in the median, but by 19 to 28 in copper, TiN and AuAl₂, and in an earlier test by 38 in VN."}, "notes": ["The spectrum is that of independent particles, without local fields or spin–orbit coupling. The free electrons' damping isn't calculated, but taken as 0.1 eV. The transitions between bands are smeared by 0.1 eV, and their lifetimes, which would smooth peaks and dips, are left out.", "A reflectance is a flat surface's at normal incidence, and the colour is that of its mirror reflection in daylight. They and ε are means over polarisations. The film is free-standing and has that mean ε, and the sunlight is AM1.5G. The sphere is far smaller than the wavelength, and a value for a range is a mean over photon energy.", "The lowest plasmon is taken as the first energy at which ε₁ rises through zero with an ε₂ under 2, or under 5 if that zero is sharp. The strongest peak of energy loss can lie far higher. Over 8 eV ε₁ often grazes zero, so the plasmon can be many eV wide, and another zero could have counted. Its energy hasn't been tested against measurement."], "values": {"unscreened_plasma_energy_of_free_electrons_eV": 2.64, "polarisation_of_plasmon_and_onset": "none, as they are those of the mean ε", "lowest_plasmon_eV": 18.67, "interband_onset_eV": null, "reflectance_percent": {"450 nm": 47, "550 nm": 51, "633 nm": 52, "650 nm": 52}, "permittivity_at_633_nm": {"ε1": 6.3, "ε2": 23}, "interband_ε2": {"0.5 eV": 71, "0.75 eV": 38, "1 eV": 29, "1.25 eV": 28, "1.5 eV": 24, "2 eV": 22, "3 eV": 16, "5 eV": 14}, "colour_CIELAB": {"L*": 77, "a*": 1, "b*": 4, "C*": 4}, "sunlight_absorbed_by_an_opaque_piece_percent": 46, "daylight_through_a_10_nm_film_percent": 22, "width_of_hyperbolic_range_eV": 0.0, "absorption_of_a_small_sphere_in_water_um2_per_um3": {"400 to 700 nm": 12, "700 to 1350 nm": 4.6}, "mean_interband_ε2_from_800_to_2500_nm": 35}, "structure": {"cell": {"a": 3.67, "b": 10.051, "c": 13.407}, "sites": [["Nb", "4c", 0, 0.1014, 0.25], ["Nb", "8f", 0, 0.4291, 0.1138], ["Sb", "4c", 0, 0.8135, 0.25], ["Sb", "8f", 0, 0.1408, 0.0464]], "relaxed_in": "r²SCAN", "starting_structure": "a calculated one from the Alexandria database"}, "ground_state": {"method": "r²SCAN", "program": "dft", "energy_above_hull_meV_per_atom": 69, "magnetic_order": "none"}, "notes_on_the_results": {"notes": ["The free electrons' plasma energy is 2.64 eV (2.7 along a, 2.6 along b and 2.6 along c). The mean ε₁ first rises through zero at 0.77 eV, but with an ε₂ of 39 that is too damped to count as a plasmon. The lowest zero that is sharp, or has little loss, is the plasmon at 18.67 eV.", "The mean ε₂ of the transitions between bands is already over 1 at 0.3 eV, the lowest energy that is looked at, so no onset is given. A clear window, in which it stays under 1 just above the plasmon, is looked for only where the plasmon lies under 5 eV.", "At 633 nm, depending on the polarisation, it reflects 50% along a, 51% along b and 55% along c, a contrast of 5 points.", "The absorption of a small sphere of it in water has no strong, clear peak between 0.5 and 5 eV, but rises to 39 μm² per μm³ by 5 eV. The sphere's plasmon needs ε₁ near −3.5 and a small ε₂.", "From 4.80 eV to 5.04 eV, ε₁ is negative for one polarisation and positive for another, and that is the widest of several such stretches. But to count as hyperbolic it has to be larger in size than ε₂ in both, and no such range is 0.05 eV wide. Within that stretch it comes nearest at 4.88 eV, where ε is −1.9 + 13i along a, 0.30 + 14i along b and −1.3 + 15i along c."]}, "run_times": {"this_property": ["r²SCAN single point with independent-particle optics (12 atoms, 288 k-points, 144-point k-mesh for the optics, 187 bands, k·p interpolation between the k-points): 3.1 min on 4 vCPUs (AMD EPYC)."]}}